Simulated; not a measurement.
{"formula": "PbTe", "space_group": "Fm-3m", "property": "an insulator's quasiparticle gap, with spin–orbit coupling", "method": {"name": "G₀W₀ with spin–orbit coupling, starting from the crystal as relaxed in r²SCAN+rVV10", "program": "dft", "run_in": "G₀W₀ with spin–orbit coupling", "as_run": ["G₀W₀ from r²SCAN, by the DFT code, on the structure that r²SCAN+rVV10 relaxed in the DFT code, with the screening's full dependence on frequency and without phonons. Each band edge is then moved as spin–orbit coupling moves it in r²SCAN."], "by_quantity": ["band gap, least direct gap: G₀W₀ from r²SCAN, plus r²SCAN's shift by spin–orbit coupling"], "in_general": "One step of many-body perturbation theory corrects the band edges, usually r²SCAN's. With elements beyond Ni, each then moves as spin–orbit coupling moves it in r²SCAN. Excitons and phonons are left out. On 23 heavy-atom crystals it missed measured gaps by 0.2 eV on average and 0.9 at worst, mostly too wide. Beyond those, CsF's was 0.8 too narrow. Copper's filled d levels make gaps about 1 eV too narrow, probably partly because our basis is incomplete. The DFT code calculates the quasiparticle levels, and r²SCAN's with and without the coupling. Our own scripts extrapolate the first in plane waves and k-points, interpolate them onto the crystal's denser bands, and add the coupling's effect.", "caveats": ["No parameter was fitted to measurement, but r²SCAN is G₀W₀'s usual start here because it came nearest to measured gaps in tests, which may have included this crystal."]}, "notes": ["G₀W₀ from r²SCAN, by the DFT code, on the structure that r²SCAN+rVV10 relaxed in the DFT code, with the screening's full dependence on frequency and without phonons. Each band edge is then moved as spin–orbit coupling moves it in r²SCAN."], "structure": {"cell": {"a": 6.492}, "sites": [["Pb", "4a", 0, 0, 0], ["Te", "4b", 0.5, 0.5, 0.5]], "relaxed_in": "r²SCAN+rVV10", "starting_structure": "a measured one from the Crystallography Open Database"}, "values": {"band_gap_by_G₀W₀_plus_r²SCAN's_shift_by_spin–orbit_coupling_in_eV": 0.3, "least_direct_gap_by_G₀W₀_plus_r²SCAN's_shift_by_spin–orbit_coupling_in_eV": 0.3, "excess_of_the_least_direct_gap_over_the_band_gap_by_G₀W₀_plus_r²SCAN's_shift_by_spin–orbit_coupling_in_eV": 0}, "notes_on_the_results": {"notes": ["Band gap in G₀W₀, with spin–orbit coupling: 0.30 eV, direct, at L. Without the coupling the band gap is 1.24 eV. The steps and the error that follow are of that gap.", "In r²SCAN without rVV10, G₀W₀'s two edge states lie 1.05 eV apart. With bare exact exchange in place of r²SCAN's exchange and correlation they would lie 4.8 eV apart, so screening takes back 3.5 eV. The quasiparticles' weights Z are 0.77 at the top and 0.79 at the bottom.", "Convergence: 216 k-points, with the screening and the empty bands cut off at 100 eV, give an unconverged 1.11 eV. Extrapolating the mesh, from 64 and 216 points, changes that by +0.02 eV. Extrapolating the basis, by runs with harder PAW files and cutoffs of up to 600 eV on a coarser mesh, changes it by +0.12 eV. The numerical error is about ±0.06 eV, mostly from the basis.", "With the coupling, r²SCAN's least direct gap is 0.10 eV. Its bands are taken not to be inverted, since the states on the gap's two sides don't exchange their weights on the elements."], "on_the_method": {"caveats": ["The numerical error is about ±0.06 eV, mostly from the basis."], "uncertainty_of_the_calculation": {"band gap": "0.06 eV"}}}, "run_times": {"this_calculation": ["G₀W₀@r²SCAN quasiparticle energies with their ground state, 5 runs (2 atoms): from 3 s (2×2×2 k-mesh, 170 bands, 100 eV screening cutoff) to 2.3 min (2×2×2 k-mesh, 1,261 bands, 400 eV screening cutoff) on 4 vCPUs (Intel Xeon), summing to 3.9 min.", "G₀W₀@r²SCAN quasiparticle energies with their ground state (2 atoms, 2×2×2 k-mesh, 2,301 bands, 600 eV screening cutoff): 10 min on 16 vCPUs (Intel Xeon).", "r²SCAN+rVV10 single point with band energies (2 atoms, 5×5×5 k-mesh, bands at 17 k-points): 2 s on 4 vCPUs (Intel Xeon).", "r²SCAN single point, 2 runs (2 atoms): 1 s (5×5×5 k-mesh) and 2 s (8×8×8 k-mesh) on 4 vCPUs (Intel Xeon).", "r²SCAN single point with band energies, 3 runs (2 atoms, 5×5×5 k-mesh): from 1 s (bands at 13 k-points) to 8 s (bands at 7 k-points) on 4 vCPUs (Intel Xeon), summing to 11 s.", "r²SCAN+SOC single point with band energies, 2 runs (2 atoms, 5×5×5 k-mesh): 21 s (bands at 7 k-points) and 38 s (with a search for the band edges over many further k-points) on 4 vCPUs (Intel Xeon).", "Together these used 3.1 vCPU-hours."]}}